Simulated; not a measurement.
{"formula": "Au8Sb", "space_group": "I4/mmm", "property": "Mössbauer parameters", "of": {"nucleus": "197Au"}, "method": {"name": "r²SCAN", "program": "dft", "known_error": "Those of linear gold(I) were 11 to 38% too small, and those of square-planar gold(III) up to 1.9 mm/s off, most of all where the measured one is near zero."}, "notes": ["Spin–orbit coupling is left out, which can move the gradients at and beside Au and Sb. In our tests it moved some heavy elements' by next to nothing, and Bi's in Bi₂Se₃ by over half."], "caution": "Some of these results are doubtful; see the notes after them.", "structure": {"cell": {"a": 8.921, "c": 4.151}, "sites": [["Au", "8h", 0.3296, 0.3296, 0], ["Au", "8i", 0.3372, 0, 0], ["Sb", "2a", 0, 0, 0]], "relaxed_in": "r²SCAN", "starting_structure": "a calculated one from the Alexandria database"}, "values": {"sites": {"Au1": {"isomer_shift_mm_per_s": null, "quadrupole_splitting_mm_per_s": -0.36, "Vzz_1e21_V_per_m2": -3.37, "asymmetry": 0.34, "Vzz_axis": "at right angles to c"}, "Au2": {"isomer_shift_mm_per_s": null, "quadrupole_splitting_mm_per_s": 0.34, "Vzz_1e21_V_per_m2": 3.23, "asymmetry": 0.2, "Vzz_axis": "at right angles to c (along its bonds to Au and Sb)"}}}, "ground_state": {"method": "r²SCAN", "program": "dft", "energy_above_hull_meV_per_atom": 70, "magnetic_order": "none"}, "notes_on_the_results": {"notes": ["The parameters are for atoms at rest. Velocities are for the γ ray of 77.3 keV. The splitting has the sign of eQVzz, for the ground level's tabulated quadrupole moment Q of +547 mb (Stone, IAEA, INDC(NDS)-0833, 2021). A site's number counts its element's sites in the structure's order.", "At Au1 the isomer shift comes out as −0.58 mm/s.", "At Au1, a coarser mesh of k-points changes the quadrupole splitting by 0.03 mm/s.", "At Au2 the isomer shift comes out as −0.87 mm/s.", "By Löwdin's projections in the DFT code, Au1's d orbitals hold 9.76 electrons, and dxy + dx²−y² − (dxz + dyz)/2 − dz² is −0.03, with z along the axis of Vzz; Au2's d orbitals hold 9.77 electrons, and dxy + dx²−y² − (dxz + dyz)/2 − dz² is +0.02, with z along the axis of Vzz. These counts move charge from anions to cations, so they compare only between sites with like neighbours, and to about 0.03 electron. A positive imbalance makes Vzz more positive, but uneven p orbitals, which aren't counted, often outweigh it.", "The isomer shift is against a source in Pt, from the density at the nucleus by a straight line that is fitted to the measured shifts of 12 sites. It misses those by nearly a fifth of their range, so the shift isn't given as a value."]}, "run_times": {"this_property": ["r²SCAN single point with electric field gradients (9 atoms, 2,560 k-points): 95 s on 4 vCPUs (Intel Xeon).", "r²SCAN single point with electric field gradients on a coarser k-mesh as a check (9 atoms, 1,029 k-points): 48 s on 4 vCPUs (Intel Xeon).", "r²SCAN single point (9 atoms, 648 k-points): 31 s on 4 vCPUs (AMD EPYC).", "Together these used 12 vCPU-minutes."]}}